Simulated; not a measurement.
{"formula": "Sr2Pd3O8", "space_group": "C2/m", "property": "electric field gradients and quadrupole couplings", "method": {"name": "r²SCAN", "program": "dft", "known_error": "In our tests on 74 crystals, 83 quadrupole couplings of various elements lay typically 10% from the measured ones, and within 25% four times in five, though small ones can be far off."}, "notes": ["The gradients are for atoms at rest. Vzz is the tensor's principal value of largest size. A coupling is the size of eQVzz/h, for the isotope's tabulated quadrupole moment Q (Stone, IAEA, INDC(NDS)-0833, 2021). A site's number counts its element's sites in the structure's order.", "The remaining notes are on the crystal's structure and ground state.", "In our tests on compounds of Rh, Ir, Pd, Pt or Au with oxygen or a halogen, the gap in r²SCAN was typically 30 to 50% narrower than HSE06's, which may itself be too wide."], "caution": "Some of these results are doubtful; see the notes after them.", "structure": {"cell": {"a": 11.636, "b": 6.207, "c": 5.277, "beta": 109.78}, "sites": [["Sr", "4i", 0.2788, 0, 0.8339], ["Pd", "2a", 0, 0, 0], ["Pd", "4h", 0, 0.2527, 0.5], ["O", "4i", 0.0931, 0, 0.4021], ["O", "4i", 0.4009, 0, 0.5453], ["O", "8j", 0.1002, 0.2219, 0.8909]], "relaxed_in": "r²SCAN", "starting_structure": "a calculated one from the Alexandria database"}, "values": {"sites": {"Sr": {"Vzz_1e21_V_per_m2": -9.81, "asymmetry": 0.08, "isotope": "87Sr", "quadrupole_coupling_size_MHz": 72.3, "highest_NQR_line_MHz": 12.0}, "Pd1": {"Vzz_1e21_V_per_m2": null}, "Pd2": {"Vzz_1e21_V_per_m2": null}, "O1": {"Vzz_1e21_V_per_m2": -5.58, "asymmetry": 0.3, "Vzz_axis": "at 68° to its shortest bond (to Pd)", "isotope": "17O", "quadrupole_coupling_size_MHz": 3.46, "highest_NQR_line_MHz": 1.02}, "O2": {"Vzz_1e21_V_per_m2": -16.7, "asymmetry": 0.4, "Vzz_axis": "at 86° to its shortest bond (to Pd)", "isotope": "17O", "quadrupole_coupling_size_MHz": 10.3, "highest_NQR_line_MHz": 3.01}, "O3": {"Vzz_1e21_V_per_m2": -14.0, "asymmetry": 0.45, "Vzz_axis": "at 84° to its shortest bond (to Pd)", "isotope": "17O", "quadrupole_coupling_size_MHz": 8.69, "highest_NQR_line_MHz": 2.52}}}, "ground_state": {"method": "r²SCAN", "program": "dft", "energy_above_hull_meV_per_atom": 0, "magnetic_order": "none"}, "notes_on_the_results": {"notes": ["In 10²¹ V/m², Vzz comes out as +10.7 (asymmetry 0.05) at Pd1 and −7.93 (asymmetry 0.22) at Pd2. That isn't given as a value, since it's what is left of large parts that cancel, on which our codes have disagreed.", "By Löwdin's projections, O1's p orbital along the axis of Vzz holds 1.71 electrons, and the two across it 1.58 each on average; O2's p orbital along the axis of Vzz holds 1.88 electrons, and the two across it 1.48 each on average; O3's p orbital along the axis of Vzz holds 1.85 electrons, and the two across it 1.53 each on average. These counts move charge from anions to cations, so they compare only between sites with like neighbours, and to about 0.03 electron. In our tests such counts followed large changes of a gradient, but not always those of about 10%."]}, "run_times": {"this_property": ["r²SCAN single point with electric field gradients (13 atoms, 216 k-points): 22 s on 4 vCPUs (AMD EPYC).", "r²SCAN single point (13 atoms, 216 k-points): 30 s on 4 vCPUs (AMD EPYC).", "Together these used 3.5 vCPU-minutes."]}}